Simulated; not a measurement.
{"material": "amorphous SrTiO₃", "defect": "interstitial O", "method": "These results are calculated by density functional theory, in the hybrid HSE06 unless a key names another functional. The film is modelled by 6 periodic cells, with no surface, which were chosen from 8 for a low energy and a wide gap. First the learned potential PET-MAD-S 1.6 quenched them from the melt at about 60 K/ps, with springs to keep hot anions from pairing. r²SCAN then aged each by keeping whichever of over 100 local disturbances lowered it, and r²SCAN+rVV10 relaxed it to zero stress. Plain r²SCAN then relaxed its atoms once more. Each site is a random hollow of a cell. The film only relaxes about the defect, and isn't melted or annealed with it. The search can move the defect by a bond or more, and to another place at each charge. Our plane-wave PAW DFT code relaxed each charge at fixed volume and spin, first in r²SCAN (500 eV) from distorted starts and from the neighbouring charges' structures, and then in HSE06 (450 eV) from the best of those, at Γ. Spin–orbit coupling and zero-point motion are left out. Charged cells have Kumagai and Oba's correction, and vertical levels that of Gake et al., both in our own code, with the film's dielectric constants from perturbation theory in r²SCAN, at Γ in one to three of its cells.", "known_error": "In our tests, mostly on vacancies, H and main-group guests in oxides and nitrides, a site's thermodynamic level in HSE06 moved by 0.05 eV in VASP at the same structures (root mean square), by 0.2 in a cell four times as large, and by 0.2 with 60% more starts, which moved a mean of six sites by 0.1. Most hardly moved, and a few by 1 eV or more. Those starts moved HSE06's vertical levels by 0.4 eV, and formation energies in both HSE06 and r²SCAN by 0.2, apart from two sites in Si₃N₄. Where we compared them, HSE06's gaps of such cells lay from about 1.5 eV under measured ones (SiO₂ and AlN) to about 1 over (Nb₂O₅), so whether a level near an edge is in a real film's gap isn't settled.", "check_against_measurements": "In HSE06, eleven vertical levels in amorphous oxides were 0.9 eV from measured absorption, photoemission and detrapping energies (root mean square), which misses our bar of 0.6, though an absorption also has the attraction that these leave out. The error in a change was 1.2 eV, against 2.1 for predicting none. HSE06's thermodynamic levels in two silicate glasses failed against redox potentials in melts: under 80% of pairs were in order, and changes were worse than predicting none. A melt compensates each charge and these cells don't, and the errors follow the defect's charge, by about 1 eV for each unit.", "definitions": "A level is the Fermi level at which two relaxed charges are equal in energy, whatever barrier lies between them. A vertical level keeps the atoms of its first charge, and has no attraction between electron and hole. Each method's edges are its own highest filled and lowest empty levels of the same cell with nothing added. They can be tail states, and they and the film's own traps can lie on the miscoordinated atoms that a fast quench leaves. U is the level at which a charge gains an electron less that at which it loses one. It is given only at sites where every carrier is on or beside the defect, so its mean needn't be the difference of the mean levels. A carrier counts as spread if under about half of it lies in a sphere of 15 atoms' volume. So small a cell can't hold a shallow, hydrogen-like state. A state with no unpaired electron is spin-restricted. Each method has its own state of each charge, which is the lowest that it found, except that one with a spread carrier has to be 0.7 eV lower to count, and one with a carrier trapped elsewhere 0.5 eV. Charges that weren't tried can be lower, as the film itself can trap further carriers. A bond is any contact within 0.45 Å of the covalent radii's sum that no third atom bridges at over 80°. Formation energies have the Fermi level at the method's own valence edge, and exchange atoms with O₂ molecules. They leave out what the glass itself gained, where undoing the defect shows a gain. An atom's spin or share is that in its Voronoi cell.", "charges_tried": ["+1", "0", "−1", "−2"], "site": "5 of 6", "place_angstrom": [9.61, 8.52, 5.59], "the_host_cells_atoms_by_number_of_bonds_in_r2scan": {"O": {"3": 14, "4": 40, "5": 9}, "Sr": {"4": 1, "6": 6, "7": 7, "8": 6, "9": 1}, "Ti": {"4": 6, "5": 13, "6": 2}}, "structure_before_relaxing_made_from_the_r2scan_host": {"lattice_angstrom": [[11.443, -0.013, 0.258], [-0.013, 11.755, 0.072], [0.257, 0.072, 11.609]], "positions_angstrom": {"O1": [4.34, 10.7, 6.06], "O2": [10.45, 4.38, 7.24], "O3": [7.35, 6.31, 5.52], "O4": [7.65, 3.07, 11.07], "O5": [8.43, 11.63, 3.08], "O6": [7.94, 4.73, 8.48], "O7": [0.7, 8.06, 2.17], "O8": [5.87, 0.9, 9.44], "O9": [1.6, 5.86, 6.23], "O10": [5.64, 9.7, 1.68], "O11": [1.73, 10.76, 7.33], "O12": [8.86, 8.79, 3.14], "O13": [4.1, 3.38, 1.82], "O14": [6.1, 6.74, 1.42], "O15": [4.25, 10.27, 8.9], "O16": [2.01, 8.02, 4.52], "O17": [1.62, 9.99, 0.01], "O18": [11.07, 3.3, 2.22], "O19": [4.12, 8.38, 11.64], "O20": [3.61, 1.68, 7.8], "O21": [8.29, 1.1, 8.62], "O22": [6.29, 0.63, 0.4], "O23": [1.92, 2.21, 3.44], "O24": [10.92, 5.05, 10.88], "O25": [8.32, 4.06, 1.99], "O26": [9.1, 7.48, 9.55], "O27": [6.93, 8.7, 7.88], "O28": [6.78, 1.25, 5.83], "O29": [1.42, 7.29, 11.26], "O30": [10.83, 2.08, 9.35], "O31": [1.5, 4.2, 8.92], "O32": [3.28, 1.31, 10.6], "O33": [2.77, 9.96, 2.52], "O34": [6.41, 3.87, 4.33], "O35": [11.38, 11.18, 10.35], "O36": [10.83, 11.77, 7.63], "O37": [3.12, 6.99, 1.96], "O38": [9.72, 2.62, 4.62], "O39": [10.05, 9.52, 0.48], "O40": [3.29, 8.16, 7.22], "O41": [9.75, 6.94, 1.4], "O42": [9.05, 0.6, 10.99], "O43": [6.82, 9.38, 10.59], "O44": [9.16, 10.25, 9.05], "O45": [3.76, 3.14, 5.32], "O46": [4.75, 3.79, 9.49], "O47": [4.45, 5.95, 5.08], "O48": [1.23, 6.91, 8.7], "O49": [-0.01, 8.61, 6.85], "O50": [5.95, 3.65, 6.85], "O51": [1.03, 10.86, 4.77], "O52": [1.07, 2.55, 6.78], "O53": [9.89, 10.51, 5.44], "O54": [0.07, 0.87, 0.72], "O55": [2.14, 4.75, 11.5], "O56": [11.34, 10.33, 2.57], "O57": [6.95, 10.01, 5.02], "O58": [4.85, 1.55, 3.76], "O59": [4.7, 8.03, 3.62], "O60": [6.16, 5.99, 10.2], "O61": [2.41, 4.99, 3.53], "O62": [5.42, 6.05, 7.55], "O63": [10.15, 5.37, 3.9], "Sr64": [5.04, 10.84, 3.7], "Sr65": [5.62, 8.16, 5.9], "Sr66": [10.92, 0.76, 3.5], "Sr67": [7.92, 6.43, 3.09], "Sr68": [4.25, 5.22, 0.27], "Sr69": [1.53, 0.77, 8.87], "Sr70": [3.31, 4.34, 7.3], "Sr71": [9.17, 6.46, 7.28], "Sr72": [0.46, 4.13, 4.95], "Sr73": [6.42, 2.5, 1.97], "Sr74": [8.48, 2.77, 6.85], "Sr75": [2.6, 0.95, 5.59], "Sr76": [4.97, 7.93, 9.34], "Sr77": [6.53, 11.28, 7.51], "Sr78": [7.78, 10.48, 0.9], "Sr79": [8.44, 5.74, 11.17], "Sr80": [11.22, 8.72, 9.87], "Sr81": [4.69, 10.92, 11.26], "Sr82": [1.95, 2.4, 0.84], "Sr83": [0.48, 5.67, 1.74], "Sr84": [10.16, 2.73, 11.69], "Ti85": [7.4, 1.41, 10.54], "Ti86": [1.54, 7.42, 6.98], "Ti87": [4.41, 1.97, 9.35], "Ti88": [3.33, 3.31, 3.5], "Ti89": [9.64, 3.79, 3.23], "Ti90": [9.81, 0.26, 9.21], "Ti91": [7.98, 8.91, 9.33], "Ti92": [11.54, 3.4, 8.27], "Ti93": [1.34, 9.54, 3.39], "Ti94": [11.37, 10.42, 6.56], "Ti95": [3.36, 10.01, 7.39], "Ti96": [6.2, 4.89, 8.77], "Ti97": [5.63, 2.43, 5.22], "Ti98": [8.51, 10.29, 4.24], "Ti99": [2.12, 8.31, 0.69], "Ti100": [4.94, 8.05, 1.75], "Ti101": [3.2, 6.8, 3.87], "Ti102": [0.03, 10.91, 0.3], "Ti103": [1.11, 5.52, 10.19], "Ti104": [10.31, 8.51, 1.99], "Ti105": [5.98, 5.17, 5.72], "O106": [9.61, 8.52, 5.59]}}, "gap_in_hse06_ev": 4.97, "gap_in_r2scan_ev": 3.64, "levels": [{"charges": "+1/0", "above_valence_edge_in_hse06_ev": 1.3, "below_conduction_edge_in_hse06_ev": 3.67, "above_valence_edge_in_r2scan_ev": 0.46}, {"charges": "0/−1", "above_valence_edge_in_hse06_ev": 2.38, "below_conduction_edge_in_hse06_ev": 2.58, "above_valence_edge_in_r2scan_ev": 1.48}, {"charges": "−1/−2", "above_valence_edge_in_hse06_ev": 1.22, "below_conduction_edge_in_hse06_ev": 3.74, "above_valence_edge_in_r2scan_ev": 0.59}, {"charges": "0/−2", "above_valence_edge_in_hse06_ev": 1.8, "below_conduction_edge_in_hse06_ev": 3.16, "above_valence_edge_in_r2scan_ev": 1.03}], "vertical_levels": [{"from_charge": "+1", "to_charge": "0", "above_valence_edge_in_hse06_ev": 3.29, "below_conduction_edge_in_hse06_ev": 1.67}, {"from_charge": "0", "to_charge": "−1", "above_valence_edge_in_hse06_ev": 5.13, "below_conduction_edge_in_hse06_ev": -0.17, "notes_on_hse06": ["Here it lies within the conduction band."]}, {"from_charge": "−1", "to_charge": "−2", "above_valence_edge_in_hse06_ev": 4.17, "below_conduction_edge_in_hse06_ev": 0.8}], "u_by_charge_in_hse06_ev": {"0": 1.08, "−1": -1.16}, "states_in_hse06": [{"charge": "+1", "unpaired_electrons": 1, "carriers": "on or beside the defect", "lowest_of_the_charges_tried_at_fermi_levels": "below 1.30 eV", "formation_energy_in_hse06_ev": -0.56, "formation_energy_in_r2scan_ev": 0.1, "correction_included_in_hse06_ev": 0.15, "bonds_of_the_added_O": "O at 1.30, Sr at 2.68 Å", "new_bonds_between_anions": ["O53–O106 at 1.30 Å"], "atoms_with_most_spin": [{"atom": "O106", "spin": 0.55}, {"atom": "O53", "spin": 0.43, "from_the_added_atom_angstrom": 1.3, "bonds": "O at 1.30, Ti at 2.12, Ti at 2.17 Å"}], "other_minima": [{"uncorrected_energy_over_this_in_hse06_ev": 0.19, "unpaired_electrons": 1}], "unpaired_electrons_tried_in_either_method": [1, 3], "starts": {"HSE06": 2, "r²SCAN": 26}, "largest_force_ev_per_angstrom": 0.018, "relaxed_positions_of_atoms_that_moved_over_0.15_angstrom": {"O1": [4.53, 10.75, 6.09], "O5": [8.38, 11.45, 3.22], "O7": [0.47, 8.03, 2.16], "O10": [5.5, 9.9, 1.84], "O11": [1.9, 10.98, 7.34], "O12": [8.43, 8.68, 2.84], "O14": [5.9, 6.89, 1.59], "O16": [1.84, 7.98, 4.6], "O17": [1.37, 9.88, -0.14], "O19": [4.02, 8.54, 11.78], "O21": [8.33, 1.26, 8.53], "O28": [6.72, 1.25, 5.68], "O29": [1.48, 7.21, 11.38], "O33": [2.24, 9.86, 2.39], "O35": [11.37, 11.1, 10.03], "O36": [10.76, 11.75, 7.45], "O37": [3.01, 7.08, 2.07], "O40": [3.41, 8.28, 7.21], "O44": [8.88, 10.42, 8.87], "O48": [1.6, 6.81, 8.83], "O49": [0.34, 8.66, 7.22], "O51": [0.89, 10.81, 4.87], "O53": [9.88, 9.72, 5.89], "O54": [0.05, 0.7, 0.67], "O56": [10.67, 9.91, 3.36], "O57": [7.28, 9.92, 5.19], "O58": [4.87, 1.7, 3.67], "O59": [4.5, 8.16, 3.75], "Sr64": [5.73, 11.22, 3.9], "Sr67": [7.78, 6.27, 3.07], "Sr68": [4.16, 5.41, 0.42], "Sr69": [1.58, 0.93, 8.89], "Sr73": [6.33, 2.64, 1.83], "Sr74": [8.45, 2.87, 6.73], "Sr77": [6.72, 11.3, 7.48], "Sr80": [11.37, 8.45, 10.0], "Ti86": [1.74, 7.38, 7.12], "Ti90": [9.75, 0.3, 9.05], "Ti93": [1.05, 9.33, 3.52], "Ti94": [11.71, 10.42, 6.81], "Ti95": [3.52, 10.12, 7.41], "Ti98": [8.72, 9.99, 4.14], "Ti99": [2.02, 8.38, 0.8], "Ti100": [4.8, 8.24, 1.91], "Ti102": [-0.13, 10.9, -0.09], "Ti104": [10.1, 8.43, 1.99]}}, {"charge": "0", "unpaired_electrons": 0, "carriers": "on or beside the defect", "lowest_of_the_charges_tried_at_fermi_levels": "above 1.30 eV and below 1.80 eV", "formation_energy_in_hse06_ev": 0.74, "formation_energy_in_r2scan_ev": 0.56, "bonds_of_the_added_O": "O at 1.46, Ti at 1.97, Ti at 2.08 Å", "O_atoms_that_moved_over_1.2_angstrom_and_may_have_moved_the_defect": 1, "new_bonds_between_anions": ["O53–O106 at 1.46 Å"], "other_minima": [{"uncorrected_energy_over_this_in_hse06_ev": 0.12, "unpaired_electrons": 0}], "unpaired_electrons_tried_in_either_method": [0, 2], "starts": {"HSE06": 3, "r²SCAN": 33}, "largest_force_ev_per_angstrom": 0.042, "relaxed_positions_of_atoms_that_moved_over_0.15_angstrom": {"O5": [7.84, 11.53, 3.05], "O33": [2.65, 9.83, 2.42], "O36": [10.87, 11.64, 7.68], "O48": [1.36, 6.91, 8.79], "O49": [0.17, 8.63, 6.99], "O53": [9.7, 11.37, 5.23], "O57": [7.04, 9.94, 5.15], "Sr64": [5.33, 10.97, 3.74], "Sr66": [11.16, 0.88, 3.47], "Sr77": [6.68, 11.26, 7.48], "Ti94": [11.58, 10.4, 6.64], "O106": [9.99, 9.97, 5.56]}}, {"charge": "−1", "unpaired_electrons": 1, "carriers": "on or beside the defect", "formation_energy_in_hse06_ev": 3.12, "formation_energy_in_r2scan_ev": 2.04, "correction_included_in_hse06_ev": 0.06, "bonds_of_the_added_O": "Ti at 2.01, Ti at 2.04, Sr at 2.79 Å", "O_atoms_that_moved_over_1.2_angstrom_and_may_have_moved_the_defect": 1, "atoms_with_most_spin": [{"atom": "O106", "spin": 0.65}, {"atom": "O12", "spin": 0.38, "from_the_added_atom_angstrom": 2.0, "bonds": "Ti at 1.96, Ti at 2.00, Sr at 2.49, Sr at 2.50 Å"}], "other_minima": [{"uncorrected_energy_over_this_in_hse06_ev": 0.06, "unpaired_electrons": 1}], "unpaired_electrons_tried_in_either_method": [1], "starts": {"HSE06": 2, "r²SCAN": 29}, "largest_force_ev_per_angstrom": 0.04, "relaxed_positions_of_atoms_that_moved_over_0.15_angstrom": {"O1": [4.55, 10.68, 6.1], "O5": [8.38, 11.45, 3.23], "O10": [5.57, 9.85, 1.8], "O11": [1.86, 10.84, 7.19], "O12": [8.38, 8.84, 2.68], "O14": [6.03, 6.85, 1.52], "O27": [6.81, 8.72, 7.99], "O33": [2.63, 9.76, 2.34], "O44": [8.98, 10.34, 9.0], "O53": [10.0, 10.66, 5.45], "O57": [7.25, 9.82, 5.21], "O58": [4.93, 1.67, 3.64], "Sr64": [5.72, 11.14, 3.88], "Sr68": [4.16, 5.38, 0.35], "Sr69": [1.59, 0.62, 8.94], "Sr73": [6.34, 2.67, 1.81], "Sr77": [6.77, 11.28, 7.47], "Ti98": [8.72, 10.02, 4.25], "Ti100": [4.9, 8.18, 1.85], "Ti104": [10.2, 8.44, 2.06], "O106": [9.82, 8.31, 4.03]}}, {"charge": "−2", "unpaired_electrons": 0, "lowest_of_the_charges_tried_at_fermi_levels": "above 1.80 eV", "formation_energy_in_hse06_ev": 4.35, "formation_energy_in_r2scan_ev": 2.63, "correction_included_in_hse06_ev": 0.27, "bonds_of_the_added_O": "Ti at 1.73, Sr at 2.64, Sr at 2.85 Å", "O_atoms_that_moved_over_1.2_angstrom_and_may_have_moved_the_defect": 3, "other_minima": [{"uncorrected_energy_over_this_in_hse06_ev": 0.6, "unpaired_electrons": 0}], "unpaired_electrons_tried_in_either_method": [0, 2], "starts": {"HSE06": 2, "r²SCAN": 16}, "largest_force_ev_per_angstrom": 0.038, "relaxed_positions_of_atoms_that_moved_over_0.15_angstrom": {"O9": [1.81, 5.63, 6.42], "O12": [8.95, 8.78, 3.26], "O15": [4.0, 10.28, 8.94], "O16": [2.05, 7.97, 4.33], "O26": [8.9, 7.53, 9.58], "O27": [6.7, 8.86, 7.91], "O31": [1.4, 3.94, 9.02], "O33": [2.79, 10.12, 2.58], "O36": [10.65, 11.77, 7.72], "O43": [6.68, 9.33, 10.66], "O44": [8.93, 10.32, 9.24], "O46": [4.92, 3.64, 9.5], "O48": [2.88, 6.13, 8.98], "O49": [0.37, 6.72, 8.6], "O53": [9.85, 10.82, 5.33], "Sr70": [3.38, 4.1, 7.46], "Sr71": [9.49, 6.46, 7.44], "Sr76": [4.77, 7.83, 9.29], "Sr80": [11.0, 8.78, 9.81], "Ti86": [1.91, 6.84, 7.65], "Ti91": [7.77, 8.93, 9.35], "Ti92": [11.53, 3.25, 8.22], "O106": [10.97, 8.88, 7.18]}}]}